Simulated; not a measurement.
{"material": "amorphous Zn₅₄Mg₂₂Hf₁₆Sn₈ oxide", "family": "amorphous oxide semiconductors", "design": {"base": "Zn", "second": "Hf", "second_percent": 16, "third": "Sn", "third_percent": 8, "fourth": "Mg", "fourth_percent": 22}, "nominal_atomic_percent": {"Hf": 7.14, "Mg": 9.82, "O": 55.36, "Sn": 3.57, "Zn": 24.11}, "method": "One cell of this glass, which learned potentials quenched from the melt and DFT then relaxed. One cell's values scatter about the glass's. Springs kept the hot anions from pairing. So fast a quench leaves more disorder than a real glass has, and the composition may really crystallise or unmix. VASP then calculated the cells in r²SCAN+rVV10 at one k-point, without spin. A cell counts as relaxed if no force is over 0.15 eV/Å. A learned potential proposes how the ions follow a strain or a field, and directions in which it slides are pinned. That can leave one cell's modulus a fifth too high. The moduli are Voigt's averages, an upper bound. Neighbours are counted within 1.32 times the cation's usual distance to its three nearest anions, and their means are over the cations. The mean bond length averages each kind of bond's median. The formation energy is from the elements' crystals and molecules, whose runs had their own cutoff and k-meshes, with no correction. The electrons' responses are plain r²SCAN's. The spectrum is of independent electrons on a finer mesh, with the empty bands raised by HSE06's shift. Tauc's line is fitted where α is 30,000 to 200,000 per cm, and no gap is given where it ends well below the cells' lowest transitions. The index is at 633 nm, from ε∞ in a finite field, with that spectrum's dispersion.", "check_against_measurements": {"summary": "Against measurements on dense films and bulk glasses of oxides and oxynitrides, this method's mean error, and its root-mean-square error in a change, were: density 1% low and 5% (45 cases); Young's modulus 18% low and 21% (29 cases); index 1% high and 3% (34 cases); dielectric constant κ 3% low and 37% (76 cases); Tauc gap 13% low and 23% (31 cases, and 1 with no value). Over amorphous materials of all sorts, they were 1% high and 2% for 50 bond lengths, and 1% high and 13% for 53 coordination numbers. No formation energy or thermal conductivity was compared.", "properties": {"density": {"bar": "met", "least_change_taken_as_resolved": "12%"}, "Young's modulus": {"bar": "missed, with an error in a change of 21% (23% among films), against a bar of 11% and 64% for predicting no change", "least_change_taken_as_resolved": "26%"}, "refractive index": {"bar": "missed, with an error in a change of 4.1% among films, against a bar of 3.5% and 19% for predicting no change", "least_change_taken_as_resolved": "7%"}, "dielectric constant κ": {"bar": "missed, with an error in a change of 37% (45% among films), against a bar of 15% and 90% for predicting no change", "least_change_taken_as_resolved": "57%"}, "mean bond length": {"bar": "missed, with an error in a change of 2.7% among films, against a bar of 2% and 22% for predicting no change", "least_change_taken_as_resolved": "4%"}, "mean coordination number": {"bar": "missed, with an error in a change of 13% (15% among films), against a bar of 10% and 69% for predicting no change", "least_change_taken_as_resolved": "17%"}}}, "atoms_in_the_cell": {"Hf": 7, "Mg": 10, "O": 54, "Sn": 3, "Zn": 24}, "density_g_per_cm3": 5.99, "youngs_modulus_gpa": 114.709, "mean_coordination": 4.75, "mean_bond_length_angstrom": 2.023, "formation_energy_ev_per_atom": -2.281, "static_dielectric_constant": 14.877, "refractive_index": 1.963, "bulk_modulus_gpa": 116.785, "shear_modulus_gpa": 42.92, "electronic_dielectric_constant": 3.718, "hse06_gap_between_levels_at_gamma_ev": 3.408, "failures": [], "structure_from_the_learned_potential": {"cubic_cell_side_angstrom": 10.597, "positions_angstrom": {"Hf": [[3.908, 2.657, 7.986], [5.58, 9.947, 1.587], [9.733, 3.307, 7.097], [4.663, 4.965, 5.722], [6.956, 7.974, 6.327], [1.838, 8.108, 6.289], [10.019, 6.107, 1.126]], "Mg": [[4.666, 7.602, 0.345], [5.709, 2.364, 3.47], [7.129, 3.846, 8.34], [9.671, 6.36, 8.601], [2.116, 5.057, 2.728], [7.194, 5.633, 0.48], [1.143, 0.623, 7.167], [7.106, 0.96, 6.686], [9.094, 10.183, 2.239], [7.665, 4.777, 3.739]], "O": [[8.08, 10.121, 8.941], [6.673, 1.446, 4.878], [5.744, 6.379, 6.638], [7.919, 9.852, 5.927], [9.554, 1.048, 0.77], [1.845, 8.955, 10.21], [7.774, 6.662, 4.836], [0.51, 5.773, 9.98], [3.665, 6.737, 9.477], [6.461, 8.575, 0.13], [2.917, 0.532, 5.303], [0.872, 6.546, 2.383], [1.404, 10.328, 2.222], [0.48, 2.151, 6.125], [6.478, 0.786, 0.31], [4.386, 9.893, 10.349], [4.426, 8.399, 2.13], [2.7, 1.102, 8.184], [3.212, 3.559, 6.154], [5.491, 3.787, 7.276], [5.831, 4.295, 4.241], [7.406, 3.805, 10.307], [8.254, 5.991, 2.203], [5.315, 8.829, 5.139], [0.832, 7.078, 7.717], [7.518, 3.011, 2.549], [0.381, 9.578, 6.335], [0.063, 0.06, 8.834], [8.726, 7.612, 7.33], [9.745, 8.716, 3.587], [8.167, 2.18, 7.704], [10.233, 4.093, 1.182], [4.49, 3.004, 9.865], [7.26, 9.485, 2.697], [4.77, 0.506, 3.008], [3.685, 5.727, 3.788], [9.758, 0.923, 3.615], [9.87, 8.904, 0.84], [5.323, 5.779, 0.842], [5.39, 0.806, 7.699], [8.641, 6.659, 10.231], [4.744, 3.052, 1.971], [8.652, 4.932, 7.677], [1.519, 3.189, 3.447], [2.322, 8.48, 4.326], [3.119, 6.402, 6.365], [2.52, 4.415, 0.897], [1.568, 1.82, 0.502], [5.881, 8.666, 7.912], [0.246, 4.961, 6.083], [3.158, 9.015, 7.395], [8.85, 3.739, 5.011], [2.401, 4.048, 8.663], [10.345, 2.972, 8.984]], "Sn": [[1.062, 3.752, 10.241], [0.608, 10.373, 0.218], [6.076, 10.152, 9.257]], "Zn": [[9.515, 9.348, 7.719], [0.666, 1.629, 2.486], [2.991, 10.336, 3.513], [9.092, 1.247, 9.335], [0.09, 3.747, 4.515], [2.25, 2.284, 5.092], [8.685, 2.88, 1.025], [1.836, 5.152, 7.167], [4.322, 10.252, 6.347], [1.773, 7.196, 9.479], [6.044, 2.664, 0.503], [8.162, 7.705, 3.234], [2.961, 10.064, 9.108], [8.335, 2.076, 4.066], [9.693, 10.061, 4.961], [4.929, 4.937, 2.503], [4.402, 7.317, 7.804], [4.083, 7.667, 3.876], [3.963, 4.928, 10.199], [0.924, 8.418, 2.905], [3.293, 2.465, 0.992], [6.417, 10.22, 4.327], [8.328, 8.58, 10.322], [9.145, 6.005, 6.025]]}}, "structure_relaxed_by_dft": {"cubic_cell_side_angstrom": 10.588, "positions_angstrom": {"Hf": [[3.918, 2.646, 7.983], [5.568, 9.95, 1.576], [9.728, 3.307, 7.082], [4.653, 4.968, 5.73], [6.954, 7.977, 6.324], [1.829, 8.077, 6.271], [10.007, 6.135, 1.135]], "Mg": [[4.66, 7.59, 0.344], [5.694, 2.37, 3.478], [7.136, 3.853, 8.333], [9.654, 6.363, 8.604], [2.126, 5.046, 2.725], [7.191, 5.616, 0.482], [1.162, 0.608, 7.128], [7.092, 0.966, 6.673], [9.09, 10.158, 2.226], [7.659, 4.772, 3.756]], "O": [[8.077, 10.119, 8.931], [6.663, 1.455, 4.874], [5.749, 6.374, 6.644], [7.9, 9.85, 5.919], [9.54, 1.029, 0.758], [1.861, 8.941, 10.217], [7.76, 6.657, 4.837], [0.497, 5.778, 9.983], [3.66, 6.735, 9.467], [6.443, 8.573, 0.13], [2.901, 0.529, 5.304], [0.887, 6.538, 2.392], [1.407, 10.316, 2.22], [0.475, 2.143, 6.106], [6.489, 0.792, 0.318], [4.38, 9.926, 10.347], [4.404, 8.397, 2.117], [2.697, 1.1, 8.165], [3.211, 3.553, 6.164], [5.486, 3.798, 7.292], [5.821, 4.294, 4.247], [7.411, 3.797, 10.298], [8.244, 5.97, 2.209], [5.313, 8.815, 5.138], [0.813, 7.063, 7.706], [7.496, 3.012, 2.544], [0.376, 9.555, 6.315], [0.085, 0.048, 8.817], [8.712, 7.612, 7.338], [9.731, 8.704, 3.573], [8.161, 2.183, 7.684], [10.219, 4.106, 1.189], [4.478, 2.98, 9.87], [7.253, 9.481, 2.687], [4.779, 0.502, 3.027], [3.684, 5.717, 3.793], [9.751, 0.919, 3.589], [9.874, 8.873, 0.833], [5.322, 5.773, 0.836], [5.381, 0.826, 7.688], [8.624, 6.657, 10.23], [4.723, 3.044, 1.985], [8.66, 4.935, 7.668], [1.524, 3.186, 3.435], [2.327, 8.471, 4.325], [3.112, 6.387, 6.352], [2.518, 4.407, 0.896], [1.552, 1.815, 0.505], [5.869, 8.674, 7.907], [0.252, 4.958, 6.05], [3.137, 9.006, 7.377], [8.841, 3.723, 5.008], [2.403, 4.043, 8.671], [10.336, 2.963, 8.978]], "Sn": [[1.048, 3.754, 10.243], [0.616, 10.362, 0.218], [6.073, 10.161, 9.249]], "Zn": [[9.526, 9.336, 7.724], [0.671, 1.634, 2.472], [2.989, 10.322, 3.515], [9.098, 1.247, 9.314], [0.088, 3.724, 4.502], [2.26, 2.29, 5.079], [8.691, 2.872, 1.033], [1.826, 5.135, 7.17], [4.312, 10.246, 6.342], [1.764, 7.191, 9.468], [6.041, 2.674, 0.527], [8.137, 7.697, 3.225], [2.959, 10.052, 9.094], [8.325, 2.064, 4.055], [9.678, 10.052, 4.949], [4.938, 4.935, 2.504], [4.401, 7.311, 7.794], [4.09, 7.656, 3.869], [3.954, 4.92, 10.179], [0.932, 8.412, 2.906], [3.293, 2.453, 0.965], [6.396, 10.219, 4.315], [8.313, 8.579, 10.308], [9.157, 6.025, 6.023]]}}, "run_times": ["melt and quench on the learned potential PET-MAD-S 1.6 (with VASP's single points, to correct its pressure), 6 runs (98 to 101 atoms): 1,991 to 5,201 s each on 16 vCPUs (AMD EPYC, Intel Xeon).", "r²SCAN+rVV10 relaxation in VASP, 6 runs (98 to 101 atoms): 568 to 3,363 s each on 16 vCPUs (AMD EPYC, Intel Xeon).", "r²SCAN response to a field in VASP, 4 runs (98 to 101 atoms): 1,677 to 2,306 s each on 16 vCPUs (AMD EPYC, Intel Xeon).", "r²SCAN+rVV10 force constants in VASP, 4 runs (98 to 101 atoms): 816 to 1,971 s each on 16 vCPUs (AMD EPYC, Intel Xeon).", "r²SCAN+rVV10 elastic constants in VASP, 6 runs (98 to 101 atoms): 1,445 to 4,020 s each on 16 vCPUs (AMD EPYC, Intel Xeon).", "HSE06 levels in VASP, 4 runs (98 to 101 atoms): 159 to 260 s each on 16 vCPUs (AMD EPYC, Intel Xeon).", "r²SCAN optical spectrum in VASP, 4 runs (98 to 101 atoms): 932 to 2,188 s each on 16 vCPUs (AMD EPYC, Intel Xeon)."]}